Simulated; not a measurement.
{"formula": "CmHCl2", "space_group": "R3m", "property": "band gap", "method": {"name": "HSE06, without phonons or spin–orbit coupling, but for the values that name the coupling", "program": "dft", "known_error": "We have no test on such magnets, and in our tests on four magnetic dioxides of actinides HSE06 missed the measured gap by 0.3 eV on average."}, "notes": ["Whether the gap is direct is judged in the zone of the magnetic cell, which is twice as large as the crystal's primitive cell and folds its bands.", "That is with the moments along c, and is only an estimate, since a magnet's band edges may be other states in the two methods.", "The remaining notes are on the crystal's structure and ground state.", "Nearly all the compounds of Cm from which the hull is built are copies of like elements' compounds, so a missing competing phase is likelier than usual.", "r²SCAN+rVV10 can choose the wrong magnetic order, or give one to a crystal that really has none."], "structure": {"cell": {"a": 3.836, "c": 19.445}, "sites": [["Cm", "3a", 0, 0, 0], ["H", "3a", 0, 0, 0.3334], ["Cl", "3a", 0, 0, 0.5752], ["Cl", "3a", 0, 0, 0.7581]], "relaxed_in": "r²SCAN+rVV10", "starting_structure": "a guess, made by putting other elements into another crystal's structure, with its cell estimated from like compounds, by learned potentials and a fit to DFT's volumes"}, "values": {"band_gap_eV": 4.98, "gap_type": "direct", "least_direct_gap_eV": 4.98, "band_gap_with_spin_orbit_eV": 4.55}, "ground_state": {"method": "r²SCAN+rVV10", "program": "dft", "energy_above_hull_meV_per_atom": 0, "band_gap_eV": 3.33, "band_gap_with_spin_orbit_eV": 2.91, "magnetic_order": "antiferromagnetic"}, "notes_on_the_results": {"notes": ["The gap with spin–orbit coupling is HSE06's, less the 0.43 eV that the coupling takes from the gap in r²SCAN+rVV10 on this structure."]}, "run_times": {"this_property": ["HSE06 single point with band energies (8 atoms, 36 k-points, bands at 5 k-points, spin-polarised): 2.2 min on 16 vCPUs (Intel Xeon)."]}}